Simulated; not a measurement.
{"formula": "Li2NiSn3O8", "space_group": "R-3m", "property": "electric field gradients and quadrupole couplings", "method": {"name": "r²SCAN+U (U = 2.4 eV on Ni)", "program": "our DFT code", "known_error": "In our tests on 74 crystals, none a known magnet or with a U, 83 quadrupole couplings lay typically 10% from the measured ones, but small ones can be far off, and in four salts with nearly degenerate d orbitals Fe's Mössbauer splittings were mostly 1.6 to 3 times too large."}, "notes": ["The gradients are for atoms at rest. Vzz is the tensor's principal value of largest size. A coupling is the size of eQVzz/h, for the isotope's tabulated quadrupole moment Q (Stone, IAEA, INDC(NDS)-0833, 2021). A site's number counts its element's sites in the structure's order.", "Spin–orbit coupling is left out, which can move the gradients at and beside Sn. In our tests it moved some heavy elements' by next to nothing, and Bi's in Bi₂Se₃ by over half.", "The gradient at Ni is less sure than the known error says. In our repeats of gradients over 0.3 × 10²¹ V/m² that passed our other checks, our DFT code's and VASP's sizes differed by over a quarter at 17 of 48 sites of Ni and 12 of 44 of Ir, against 4% of all others.", "The gradients are those of the magnetic state, whose order, uneven filling of the orbitals or slight distortion can give a site a gradient or an asymmetry that the structure's symmetry forbids. Where it makes a site's atoms differ, the largest is given. An NQR line leaves out the hyperfine field of that order, which would split it.", "The remaining notes are on the crystal's structure and ground state.", "In our tests on oxides of divalent Mn or Ni, the gap in r²SCAN with a U was mostly too narrow, by up to 1.8 eV.", "r²SCAN+U can choose the wrong magnetic order, or give one to a crystal that really has none."], "caution": "Some of these results are doubtful; see the notes after them.", "structure": {"cell": {"a": 6.242, "c": 14.725}, "sites": [["Li", "6c", 0, 0, 0.3807], ["Ni", "3a", 0, 0, 0], ["Sn", "9d", 0.5, 0, 0.5], ["O", "6c", 0, 0, 0.2428], ["O", "18h", 0.1512, 0.8488, 0.0895]], "relaxed_in": "r²SCAN+U (U = 2.4 eV on Ni)", "starting_structure": "a calculated one, made by putting other elements into a structure from the Materials Project or the Crystallography Open Database and relaxing it with the learned potential PET-OMat"}, "values": {"sites": {"Li": {"Vzz_1e21_V_per_m2": 0.021, "asymmetry": 0.0, "Vzz_axis": "along c (towards a neighbouring O)", "isotope": "7Li", "quadrupole_coupling_size_MHz": 0.02, "highest_NQR_line_MHz": 0.01}, "Ni": {"Vzz_1e21_V_per_m2": -0.45, "asymmetry": 0.0, "isotope": "61Ni", "quadrupole_coupling_size_MHz": 1.76, "highest_NQR_line_MHz": 0.882}, "Sn": {"Vzz_1e21_V_per_m2": 10.8, "asymmetry": 0.45}, "O1": {"Vzz_1e21_V_per_m2": -3.75, "asymmetry": 0.0, "isotope": "17O", "quadrupole_coupling_size_MHz": 2.32, "highest_NQR_line_MHz": 0.696}, "O2": {"Vzz_1e21_V_per_m2": 4.27, "asymmetry": 0.92, "isotope": "17O", "quadrupole_coupling_size_MHz": 2.65, "highest_NQR_line_MHz": 0.71}}}, "ground_state": {"method": "r²SCAN+U", "program": "our DFT code", "energy_above_hull_meV_per_atom": 9, "magnetic_order": "antiferromagnetic"}, "notes_on_the_results": {"notes": ["Where the asymmetry is near 1, Vzz's sign and axis say little."]}, "run_times": {"this_property": ["Our DFT code, r²SCAN+U single point with electric field gradients (28 atoms, 108 k-points, spin-polarised): 9 s on 16 vCPUs (AMD EPYC)."]}}